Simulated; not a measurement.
{"formula": "CoMnFeS4", "space_group": "P4_122", "property": "Bader charges", "method": {"name": "r²SCAN, with Bader's analysis of the density", "program": "our DFT code", "known_error": "In our tests on over 100 crystals, our DFT code's and VASP's mean charges of an element differed by 0.01 e in the median, and by about 0.3 e at most, in perchlorates, where our DFT code's match a calculation with all the electrons."}, "notes": ["A Bader charge is not an oxidation state: in a salt it's usually smaller, and in an alloy it also counts how the atoms share the space.", "Our own script averages the atoms' charges, and gives any maximum of the density on a bond between two like atoms of a non-metal or metalloid to those atoms.", "Electrons between the atoms, as in an electride, count as an atom's unless the density has a maximum there.", "The remaining notes are on the crystal's structure and ground state.", "Without a U, r²SCAN can turn an insulating sulfide or selenide with moments into a metal, as r²SCAN did GaV₄S₈ in our tests, though most such metals had no gap in HSE06 either.", "r²SCAN can give a metal moments that are too large, or that the real one lacks, and can choose the wrong order."], "values": {"mean_charges_e": {"Co": 0.87, "Mn": 1.32, "Fe": 1.25, "S": -0.86}, "mean_basin_volumes_Å3": {"Co": 12.3, "Mn": 9.8, "Fe": 9.8, "S": 21.9}}, "structure": {"cell": {"a": 6.972, "c": 9.841}, "sites": [["Co", "4c", 0.2477, 0.2477, 0.375], ["Mn", "4a", 0, 0.2536, 0], ["Fe", "4b", 0.5, 0.2539, 0], ["S", "8d", 0.0121, 0.25, 0.7537], ["S", "8d", 0.2503, 0.4948, 0.9962]], "relaxed_in": "r²SCAN", "starting_structure": "a calculated one from the Open Quantum Materials Database"}, "ground_state": {"method": "r²SCAN", "program": "our DFT code", "energy_above_hull_meV_per_atom": 60, "magnetic_order": "ferrimagnetic"}, "run_times": {"this_property": ["Our DFT code, r²SCAN single point with Bader charges (28 atoms, 245 k-points, spin-polarised): 3.0 min on 16 vCPUs (AMD EPYC)."]}}